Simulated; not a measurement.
{"formula": "Hf3Mn2Al", "space_group": "P4/mmm", "property": "electric field gradients and quadrupole couplings", "method": {"name": "r²SCAN", "program": "dft", "known_error": "In our tests on 74 crystals, 83 quadrupole couplings of various elements lay typically 10% from the measured ones, and within 25% four times in five, though small ones can be far off."}, "notes": ["The gradients are for atoms at rest. Vzz is the tensor's principal value of largest size. A coupling is the size of eQVzz/h, for the isotope's tabulated quadrupole moment Q (Stone, IAEA, INDC(NDS)-0833, 2021). A site's number counts its element's sites in the structure's order.", "Spin–orbit coupling is left out, which can move the gradients at and beside Hf. In our tests it moved some heavy elements' by next to nothing, and Bi's in Bi₂Se₃ by over half."], "caution": "Some of these results are doubtful; see the notes after them.", "structure": {"cell": {"a": 3.216, "c": 9.663}, "sites": [["Hf", "1a", 0, 0, 0], ["Hf", "2g", 0, 0, 0.3131], ["Mn", "2h", 0.5, 0.5, 0.1697], ["Al", "1d", 0.5, 0.5, 0.5]], "relaxed_in": "r²SCAN", "starting_structure": "a calculated one from the Alexandria database"}, "values": {"sites": {"Hf1": {"Vzz_1e21_V_per_m2": -5.84, "asymmetry": 0.0, "isotope": "177Hf", "quadrupole_coupling_size_MHz": 476, "highest_NQR_line_MHz": 102}, "Hf2": {"Vzz_1e21_V_per_m2": 10.0, "asymmetry": 0.0, "isotope": "177Hf", "quadrupole_coupling_size_MHz": 818, "highest_NQR_line_MHz": 175}, "Mn": {"Vzz_1e21_V_per_m2": 2.25, "asymmetry": 0.0, "isotope": "55Mn", "quadrupole_coupling_size_MHz": 18.0, "highest_NQR_line_MHz": 5.39}, "Al": {"Vzz_1e21_V_per_m2": -0.63, "asymmetry": 0.0, "Vzz_axis": "along c (towards a neighbouring Mn)", "isotope": "27Al", "quadrupole_coupling_size_MHz": 2.24, "highest_NQR_line_MHz": 0.673}}}, "ground_state": {"method": "r²SCAN", "program": "dft", "energy_above_hull_meV_per_atom": 114, "magnetic_order": "none"}, "notes_on_the_results": {"notes": ["By Löwdin's projections, Al's p orbital along the axis of Vzz holds 0.89 electrons, and the two across it 0.81 each on average. These counts move charge from anions to cations, so they compare only between sites with like neighbours, and to about 0.03 electron. In our tests an imbalance of under 0.2 electron followed the gradient poorly.", "At Hf1, Hf2 and Mn, a coarser mesh of k-points may change the gradient by up to a quarter, or by 0.04 × 10²¹ V/m² where it is small."]}, "run_times": {"this_property": ["r²SCAN single point with electric field gradients (6 atoms, 3,888 k-points): 11 s on 16 vCPUs (AMD EPYC).", "r²SCAN single point with electric field gradients (6 atoms, 1,960 k-points): 39 s on 4 vCPUs (Intel Xeon).", "r²SCAN single point (6 atoms, 864 k-points): 26 s on 4 vCPUs (Intel Xeon).", "Together these used 7.3 vCPU-minutes."]}}